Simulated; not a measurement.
{"formula": "Sc2RuGa3", "space_group": "R-3m", "property": "orbital make-up of the electronic states", "method": {"name": "r²SCAN, with Löwdin's projections of the states", "program": "our DFT code", "known_error": "In our tests on 61 crystals, our DFT code and VASP agreed within 0.05 eV on a centre and 1 point on a share nine times in ten, but another choice of orbitals often changes a share by 10 to 60% of itself, and typically moves a centre by 0.1 eV, or by 0.3 for an early metal's d and 0.7 for a metal's p."}, "notes": ["Our DFT code projects the states on free atoms' orbitals, made orthogonal by Löwdin's method, and our own script averages over energy, so counts and shares are approximate.", "A shell's centre is the mean energy of the middle 80% of its filled states, over all its element's atoms, and its marks are the means around their 10% and 90% points. Its count includes its share of the bonds, so a formally empty shell has one too.", "Energies are from the Fermi level, and states are counted down to −12 eV, or −17 for Sc 3d, Ga 4s and Ga 4p. A shell may have gaps between its marks, so its centre is a mean and needn't be a level. Weight in a distant band can pull a mark far out, and the centre too.", "Densities of states are of both spins, and are converged to about 5%, except beside narrow peaks and in dips. Those at the Fermi level are averaged over about 0.1 eV, so beside a steep edge they take in its tail.", "The rest of the states lies in shells that aren't named, such as most elements' outer s, or in no orbital, as between the atoms. Most metals' empty p shells aren't projected on, so their neighbours' counts and shares take in part of that weight.", "The d shell of Sc is wide enough to take in part of the neighbours' states, so its weight in the filled states and at the Fermi level can be too high."], "caution": "The crystal's structure or ground state is in some doubt; see the notes after the results.", "values": {"filled_shells": {"Sc 3d": {"electrons_per_atom": 1.8, "centre_eV": -1.89, "lower_mark_eV": -5.4, "upper_mark_eV": -0.3}, "Ru 4d": {"electrons_per_atom": 7.5, "centre_eV": -2.39, "lower_mark_eV": -4.3, "upper_mark_eV": -0.7}, "Ga 4s": {"electrons_per_atom": 1.0, "centre_eV": -7.21, "lower_mark_eV": -10.1, "upper_mark_eV": -2.9}, "Ga 4p": {"electrons_per_atom": 2.4, "centre_eV": -3.55, "lower_mark_eV": -8.1, "upper_mark_eV": -0.8}}, "states_at_the_fermi_level_per_eV_per_atom": 0.61, "mean_states_per_eV_per_atom_in_ranges_from_the_fermi_level": {"−1.5 to 0 eV": 0.55, "−0.3 to 0 eV": 0.57, "0 to 0.3 eV": 0.71, "0 to 1.5 eV": 0.69}, "shares_at_the_fermi_level_percent": {"Sc 3d": 44, "Ru 4d": 28, "Ga 4p": 21, "Ga 4s": 2, "the rest": 6}, "states_at_the_fermi_level_per_eV_per_atom_of_its_element": {"Sc 3d": 0.8, "Ru 4d": 1.03, "Ga 4s": 0.024, "Ga 4p": 0.25}}, "structure": {"cell": {"a": 5.22, "c": 12.678}, "sites": [["Sc", "6c", 0, 0, 0.3726], ["Ru", "3a", 0, 0, 0], ["Ga", "9d", 0.5, 0, 0.5]], "relaxed_in": "r²SCAN", "starting_structure": "a calculated one from the Alexandria database"}, "ground_state": {"method": "r²SCAN", "program": "our DFT code", "energy_above_hull_meV_per_atom": 48, "magnetic_order": "none"}, "notes_on_the_results": {"notes": ["Within 1.5 eV of the Fermi level the density of states, per eV and atom and averaged over about 0.1 eV, is highest (0.91) at +0.30 eV. Within 1.5 eV of the Fermi level it is lowest (0.40) at −1.45 eV.", "The remaining notes are on the crystal's structure and ground state.", "The crystal lies 48 meV per atom above another structure of this formula, one built by analogy with a form of Sc₂RuAl₃, in space group P6_3/mmc."]}, "run_times": {"this_property": ["Our DFT code, r²SCAN single point with density of states (6 atoms, 8×8×8 k-mesh, 16×16×16 k-mesh for the density of states): 8 s on 16 vCPUs (AMD EPYC)."]}}